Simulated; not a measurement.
{"formula": "Ti3GeC2", "space_group": "P6_3/mmc", "property": "the elastic constants, and the bulk, shear and Young's moduli", "method": {"name": "small strains, starting from the crystal as relaxed in vdW-DF-cx", "program": "VASP 6.6.1", "run_in": "vdW-DF-cx", "as_run": ["VASP strained the relaxed crystal, in vdW-DF-cx."], "in_general": "The cell is strained slightly along each independent direction, its atoms are relaxed, and the elastic constants are read from the stresses, in the ground state's own method and magnetic order. The moduli are Hill's means for a dense polycrystal at 0 K. They say how a perfect crystal gives at first, and nothing of when it yields or breaks. Our DFT code, VASP or ABINIT gives the forces and stresses, and our own scripts fit the constants to them. Outside our DFT code they also relax the atoms, and they correct VASP's stress for its cutoff."}, "notes": ["VASP strained the relaxed crystal, in vdW-DF-cx."], "values": {"bulk_modulus_in_GPa": 189, "shear_modulus_in_GPa": 138, "Young's_modulus_in_GPa": 332}, "structure": {"cell": {"a": 3.073, "c": 17.713}, "sites": [["Ti", "2a", 0, 0, 0], ["Ti", "4f", "1/3", "2/3", 0.133], ["Ge", "2b", 0, 0, 0.25], ["C", "4f", "1/3", "2/3", 0.5717]], "relaxed_in": "vdW-DF-cx", "starting_structure": "a calculated one from the Materials Project"}, "notes_on_the_results": {"notes": ["Elastic constants in GPa (atoms relaxed under strains of about 2%, x along a and y in the plane of a and b): C₁₁ = 374, C₁₂ = 97.8, C₁₃ = 102, C₃₃ = 346, C₄₄ = 144.", "A polycrystal, by Hill's mean: bulk modulus 189 GPa, shear modulus 138 GPa, Young's modulus 332 GPa, Poisson's ratio 0.21."]}, "run_times": {"this_calculation": ["The learned potential PET-OMat, finite-difference Hessian to precondition DFT's relaxation, 4 runs (12 atoms): 8 to 9 s each on 4 vCPUs (Intel Xeon), summing to 34 s.", "VASP, vdW-DF-cx relaxation in a fixed cell for the elastic constants, 4 runs (12 atoms, 1,444 k-points, 3 steps): 9.4 to 52 min each on 16 vCPUs, summing to 1.7 h.", "Together these used 27 vCPU-hours."]}}